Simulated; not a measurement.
{"material": "amorphous P₀.₆Mg₀.₄O₁.₆₃N₀.₁₈ on 4H-SiC", "family": "amorphous insulators on GaN and silicon carbide", "design": {"channel": "4H-SiC", "host": "P", "guest": "Mg", "share": 0.4, "nitrogen": 0.1}, "what": "one periodic stack of amorphous P₀.₆Mg₀.₄O₁.₆₃N₀.₁₈ and 4H-SiC(0001), with two interfaces", "formula": "Mg16C120H24N8O76P24Si120", "method": "Quenched from the melt with the learned potential PET-MAD, and partly relaxed in r²SCAN with the channel's inner planes held. The barriers use this stack's line-up, HSE06 edges for the channel, and dielectric-dependent PBE0 edges for the vibrating glass. The channel is two mirrored halves, whose backs are capped with hydrogen and face each other across a gap.", "check_against_measurements": {"summary": "Barriers for holes were compared with 18 photoemission values from three groups, mostly of simple oxides on GaN. A change of insulator within one group's values was 0.63 eV off, against 1.03 eV for predicting no change, but among the metal oxides alone it was hardly better than predicting no change. Barriers for electrons failed the same check (1.6 eV off, no better than no change), and oxynitrides, the interface's own dipole and the other properties are unchecked.", "properties": {"barrier for holes": {"bar": "missed, with an error in a change of 0.63 eV, where 0.5 was allowed and predicting no change gives 1.03", "least_change_taken_as_resolved": "0.65 eV"}}, "failed": {"barrier for electrons": "an error in a change of 1.63 eV, against a bar of 0.50 and 1.60 for predicting no change"}}, "known_limit": "Against 12 measured cases on GaN and SiC, ten of this method's conduction edges were within about 0.8 eV, as often high as low. MgO's was about 3 eV too low, and that of an oxide of Al and Ti 1.5 eV too high. So a change in the barrier for electrons between insulators was no better than predicting none.", "caveats": ["By our own rule, a cell is partly crystallised if its cations' strongest Bragg peak is over half a perfect crystal's. Glassy ones have 0.15 to 0.4 of it, and some lie between.", "The hybrid's gaps of these glasses can miss those of real films by about 2 eV either way. Silica's is 9.9 eV against a measured 8.9 (Afanas'ev and Stesmans, 2000), and MgO's barriers on GaN are 2.3 eV for holes and 0.1 for electrons, against a measured 1.2 and 2.8 (Supardan and colleagues, 2019)."], "quench_ps": 13.8, "partly_crystallised": false, "strongest_bragg_peak_of_the_cations": 0.169, "barriers_ev": {"electrons": 4.138, "holes": 1.434}, "r2scan_gap_at_one_k_point_ev": 1.748, "largest_force_left_ev_angstrom": 0.063, "structure_from_learned_potential": {"lattice_angstrom": [[9.228, 5.328, 0.0], [-9.228, 5.328, 0.0], [0.0, 0.0, 47.332]], "sites_fractional": [["Si", 0.9944, 0.4979, 0.577], ["Si", 0.168, 0.8323, 0.5778], ["Si", 0.0011, 0.004, 0.5786], ["Si", 0.1662, 0.334, 0.5814], ["Si", 0.3317, 0.6669, 0.5759], ["Si", 0.3289, 0.1651, 0.5773], ["Si", 0.497, 0.5018, 0.5772], ["Si", 0.6633, 0.8363, 0.5826], ["Si", 0.4958, 0.9961, 0.5776], ["Si", 0.6653, 0.3439, 0.5803], ["Si", 0.8373, 0.6699, 0.5778], ["Si", 0.8367, 0.1714, 0.5795], ["C", 0.1624, 0.665, 0.5647], ["C", 0.3318, 0.9998, 0.5649], ["C", 0.1655, 0.1671, 0.5653], ["C", 0.3321, 0.501, 0.5654], ["C", 0.5006, 0.8341, 0.5647], ["C", 0.4974, 0.3333, 0.566], ["C", 0.6682, 0.6703, 0.5672], ["C", 0.832, 0.0012, 0.5671], ["C", 0.6648, 0.1709, 0.5687], ["C", 0.83, 0.5009, 0.5645], ["C", 0.0027, 0.8369, 0.5662], ["C", 0.9999, 0.3351, 0.5655], ["Si", 0.1656, 0.6661, 0.525], ["Si", 0.3327, 0.9996, 0.5251], ["Si", 0.1661, 0.1668, 0.5257], ["Si", 0.3327, 0.4998, 0.5256], ["Si", 0.5009, 0.8335, 0.5254], ["Si", 0.4999, 0.3333, 0.5256], ["Si", 0.6669, 0.668, 0.5263], ["Si", 0.833, 0.0002, 0.5264], ["Si", 0.6667, 0.1679, 0.5265], ["Si", 0.8321, 0.4995, 0.5251], ["Si", 0.0007, 0.8342, 0.5256], ["Si", 0.0003, 0.3334, 0.5258], ["C", 0.1667, 0.5, 0.5126], ["C", 0.3333, 0.8333, 0.5126], ["C", 0.1667, 1.0, 0.5126], ["C", 0.3333, 0.3333, 0.5126], ["C", 0.5, 0.6667, 0.5126], ["C", 0.5, 0.1667, 0.5126], ["C", 0.6667, 0.5, 0.5126], ["C", 0.8333, 0.8333, 0.5126], ["C", 0.6667, 1.0, 0.5126], ["C", 0.8333, 0.3333, 0.5126], ["C", 0.0, 0.6667, 0.5126], ["C", 0.0, 0.1667, 0.5126], ["Si", 0.1667, 0.5, 0.4726], ["Si", 0.3333, 0.8333, 0.4726], ["Si", 0.1667, 1.0, 0.4726], ["Si", 0.3333, 0.3333, 0.4726], ["Si", 0.5, 0.6667, 0.4726], ["Si", 0.5, 0.1667, 0.4726], ["Si", 0.6667, 0.5, 0.4726], ["Si", 0.8333, 0.8333, 0.4726], ["Si", 0.6667, 1.0, 0.4726], ["Si", 0.8333, 0.3333, 0.4726], ["Si", 0.0, 0.6667, 0.4726], ["Si", 0.0, 0.1667, 0.4726], ["C", 0.1667, 0.6667, 0.4593], ["C", 0.3333, 0.0, 0.4593], ["C", 0.1667, 0.1667, 0.4593], ["C", 0.3333, 0.5, 0.4593], ["C", 0.5, 0.8333, 0.4593], ["C", 0.5, 0.3333, 0.4593], ["C", 0.6667, 0.6667, 0.4593], ["C", 0.8333, 0.0, 0.4593], ["C", 0.6667, 0.1667, 0.4593], ["C", 0.8333, 0.5, 0.4593], ["C", 0.0, 0.8333, 0.4593], ["C", 0.0, 0.3333, 0.4593], ["Si", 0.1667, 0.6667, 0.4194], ["Si", 0.3333, 0.0, 0.4194], ["Si", 0.1667, 0.1667, 0.4194], ["Si", 0.3333, 0.5, 0.4194], ["Si", 0.5, 0.8333, 0.4194], ["Si", 0.5, 0.3333, 0.4194], ["Si", 0.6667, 0.6667, 0.4194], ["Si", 0.8333, 0.0, 0.4194], ["Si", 0.6667, 0.1667, 0.4194], ["Si", 0.8333, 0.5, 0.4194], ["Si", 0.0, 0.8333, 0.4194], ["Si", 0.0, 0.3333, 0.4194], ["C", 1.0, 0.5, 0.4062], ["C", 0.1667, 0.8333, 0.4062], ["C", 0.0, 0.0, 0.4062], ["C", 0.1667, 0.3333, 0.4062], ["C", 0.3333, 0.6667, 0.4062], ["C", 0.3333, 0.1667, 0.4062], ["C", 0.5, 0.5, 0.4062], ["C", 0.6667, 0.8333, 0.4062], ["C", 0.5, 1.0, 0.4062], ["C", 0.6667, 0.3333, 0.4062], ["C", 0.8333, 0.6667, 0.4062], ["C", 0.8333, 0.1667, 0.4062], ["Si", 1.0, 0.5, 0.3662], ["Si", 0.1667, 0.8333, 0.3662], ["Si", 0.0, 0.0, 0.3662], ["Si", 0.1667, 0.3333, 0.3662], ["Si", 0.3333, 0.6667, 0.3662], ["Si", 0.3333, 0.1667, 0.3662], ["Si", 0.5, 0.5, 0.3662], ["Si", 0.6667, 0.8333, 0.3662], ["Si", 0.5, 1.0, 0.3662], ["Si", 0.6667, 0.3333, 0.3662], ["Si", 0.8333, 0.6667, 0.3662], ["Si", 0.8333, 0.1667, 0.3662], ["C", 0.1667, 0.6667, 0.3529], ["C", 0.3333, 0.0, 0.3529], ["C", 0.1667, 0.1667, 0.3529], ["C", 0.3333, 0.5, 0.3529], ["C", 0.5, 0.8333, 0.3529], ["C", 0.5, 0.3333, 0.3529], ["C", 0.6667, 0.6667, 0.3529], ["C", 0.8333, 0.0, 0.3529], ["C", 0.6667, 0.1667, 0.3529], ["C", 0.8333, 0.5, 0.3529], ["C", 0.0, 0.8333, 0.3529], ["C", 0.0, 0.3333, 0.3529], ["H", 0.1667, 0.6667, 0.3303], ["H", 0.3333, 0.0, 0.3303], ["H", 0.1667, 0.1667, 0.3303], ["H", 0.3333, 0.5, 0.3303], ["H", 0.5, 0.8333, 0.3303], ["H", 0.5, 0.3333, 0.3303], ["H", 0.6667, 0.6667, 0.3303], ["H", 0.8333, 0.0, 0.3303], ["H", 0.6667, 0.1667, 0.3303], ["H", 0.8333, 0.5, 0.3303], ["H", 0.0, 0.8333, 0.3303], ["H", 0.0, 0.3333, 0.3303], ["Si", 0.0117, 0.5021, 0.9986], ["Si", 0.1686, 0.841, 0.9967], ["Si", 0.9968, 0.0042, 0.9999], ["Si", 0.1691, 0.3346, 0.0023], ["Si", 0.3339, 0.669, 0.9999], ["Si", 0.3323, 0.1722, 0.9992], ["Si", 0.5054, 0.5029, 0.0014], ["Si", 0.6651, 0.8305, 0.0007], ["Si", 0.5012, 0.0008, 0.9983], ["Si", 0.669, 0.3381, 0.0006], ["Si", 0.8338, 0.6673, 0.0014], ["Si", 0.839, 0.1675, 0.0002], ["C", 0.1685, 0.6724, 0.012], ["C", 0.3353, 0.0038, 0.0117], ["C", 0.1653, 0.1651, 0.014], ["C", 0.3389, 0.5049, 0.0133], ["C", 0.4991, 0.835, 0.013], ["C", 0.5017, 0.335, 0.0137], ["C", 0.6693, 0.6667, 0.0146], ["C", 0.8321, 0.0005, 0.0139], ["C", 0.6697, 0.1692, 0.0111], ["C", 0.8406, 0.5017, 0.0122], ["C", 0.0007, 0.8367, 0.0113], ["C", 0.0006, 0.3351, 0.0138], ["Si", 0.1669, 0.6681, 0.0527], ["Si", 0.3334, 0.0002, 0.0523], ["Si", 0.1661, 0.1657, 0.0535], ["Si", 0.3349, 0.5015, 0.0534], ["Si", 0.4992, 0.8335, 0.053], ["Si", 0.5, 0.3333, 0.0535], ["Si", 0.6669, 0.6666, 0.054], ["Si", 0.8335, 0.0004, 0.0535], ["Si", 0.667, 0.1669, 0.0527], ["Si", 0.8351, 0.5001, 0.0531], ["Si", 0.0006, 0.8344, 0.0527], ["Si", 0.9994, 0.3337, 0.0535], ["C", 0.1667, 0.5, 0.0664], ["C", 0.3333, 0.8333, 0.0664], ["C", 0.1667, 1.0, 0.0664], ["C", 0.3333, 0.3333, 0.0664], ["C", 0.5, 0.6667, 0.0664], ["C", 0.5, 0.1667, 0.0664], ["C", 0.6667, 0.5, 0.0664], ["C", 0.8333, 0.8333, 0.0664], ["C", 0.6667, 1.0, 0.0664], ["C", 0.8333, 0.3333, 0.0664], ["C", 0.0, 0.6667, 0.0664], ["C", 0.0, 0.1667, 0.0664], ["Si", 0.1667, 0.5, 0.1064], ["Si", 0.3333, 0.8333, 0.1064], ["Si", 0.1667, 1.0, 0.1064], ["Si", 0.3333, 0.3333, 0.1064], ["Si", 0.5, 0.6667, 0.1064], ["Si", 0.5, 0.1667, 0.1064], ["Si", 0.6667, 0.5, 0.1064], ["Si", 0.8333, 0.8333, 0.1064], ["Si", 0.6667, 1.0, 0.1064], ["Si", 0.8333, 0.3333, 0.1064], ["Si", 0.0, 0.6667, 0.1064], ["Si", 0.0, 0.1667, 0.1064], ["C", 0.1667, 0.6667, 0.1197], ["C", 0.3333, 0.0, 0.1197], ["C", 0.1667, 0.1667, 0.1197], ["C", 0.3333, 0.5, 0.1197], ["C", 0.5, 0.8333, 0.1197], ["C", 0.5, 0.3333, 0.1197], ["C", 0.6667, 0.6667, 0.1197], ["C", 0.8333, 0.0, 0.1197], ["C", 0.6667, 0.1667, 0.1197], ["C", 0.8333, 0.5, 0.1197], ["C", 0.0, 0.8333, 0.1197], ["C", 0.0, 0.3333, 0.1197], ["Si", 0.1667, 0.6667, 0.1596], ["Si", 0.3333, 0.0, 0.1596], ["Si", 0.1667, 0.1667, 0.1596], ["Si", 0.3333, 0.5, 0.1596], ["Si", 0.5, 0.8333, 0.1596], ["Si", 0.5, 0.3333, 0.1596], ["Si", 0.6667, 0.6667, 0.1596], ["Si", 0.8333, 0.0, 0.1596], ["Si", 0.6667, 0.1667, 0.1596], ["Si", 0.8333, 0.5, 0.1596], ["Si", 0.0, 0.8333, 0.1596], ["Si", 0.0, 0.3333, 0.1596], ["C", 1.0, 0.5, 0.1728], ["C", 0.1667, 0.8333, 0.1728], ["C", 0.0, 0.0, 0.1728], ["C", 0.1667, 0.3333, 0.1728], ["C", 0.3333, 0.6667, 0.1728], ["C", 0.3333, 0.1667, 0.1728], ["C", 0.5, 0.5, 0.1728], ["C", 0.6667, 0.8333, 0.1728], ["C", 0.5, 1.0, 0.1728], ["C", 0.6667, 0.3333, 0.1728], ["C", 0.8333, 0.6667, 0.1728], ["C", 0.8333, 0.1667, 0.1728], ["Si", 1.0, 0.5, 0.2128], ["Si", 0.1667, 0.8333, 0.2128], ["Si", 0.0, 0.0, 0.2128], ["Si", 0.1667, 0.3333, 0.2128], ["Si", 0.3333, 0.6667, 0.2128], ["Si", 0.3333, 0.1667, 0.2128], ["Si", 0.5, 0.5, 0.2128], ["Si", 0.6667, 0.8333, 0.2128], ["Si", 0.5, 1.0, 0.2128], ["Si", 0.6667, 0.3333, 0.2128], ["Si", 0.8333, 0.6667, 0.2128], ["Si", 0.8333, 0.1667, 0.2128], ["C", 0.1667, 0.6667, 0.2261], ["C", 0.3333, 0.0, 0.2261], ["C", 0.1667, 0.1667, 0.2261], ["C", 0.3333, 0.5, 0.2261], ["C", 0.5, 0.8333, 0.2261], ["C", 0.5, 0.3333, 0.2261], ["C", 0.6667, 0.6667, 0.2261], ["C", 0.8333, 0.0, 0.2261], ["C", 0.6667, 0.1667, 0.2261], ["C", 0.8333, 0.5, 0.2261], ["C", 0.0, 0.8333, 0.2261], ["C", 0.0, 0.3333, 0.2261], ["H", 0.1667, 0.6667, 0.2487], ["H", 0.3333, 0.0, 0.2487], ["H", 0.1667, 0.1667, 0.2487], ["H", 0.3333, 0.5, 0.2487], ["H", 0.5, 0.8333, 0.2487], ["H", 0.5, 0.3333, 0.2487], ["H", 0.6667, 0.6667, 0.2487], ["H", 0.8333, 0.0, 0.2487], ["H", 0.6667, 0.1667, 0.2487], ["H", 0.8333, 0.5, 0.2487], ["H", 0.0, 0.8333, 0.2487], ["H", 0.0, 0.3333, 0.2487], ["O", 0.0451, 0.1169, 0.7253], ["O", 0.6252, 0.6968, 0.8804], ["O", 0.4519, 0.6924, 0.7235], ["Mg", 0.2418, 0.2983, 0.9386], ["O", 0.4411, 0.3228, 0.6519], ["P", 0.9971, 0.3465, 0.8456], ["O", 0.89, 0.898, 0.8543], ["O", 0.9635, 0.4958, 0.6118], ["O", 0.8889, 0.5525, 0.6586], ["O", 0.2959, 0.4711, 0.7823], ["Mg", 0.5829, 0.8803, 0.6542], ["N", 0.4307, 0.7043, 0.858], ["O", 0.9782, 0.0108, 0.9643], ["O", 0.4754, 0.3617, 0.7543], ["O", 0.6361, 0.5545, 0.715], ["Mg", 0.3691, 0.9947, 0.6984], ["O", 0.9285, 0.3264, 0.6596], ["O", 0.1675, 0.3251, 0.614], ["O", 0.2308, 0.4827, 0.9246], ["O", 0.9516, 0.197, 0.8551], ["O", 0.3023, 0.1044, 0.7698], ["O", 0.4886, 0.3231, 0.8191], ["N", 0.6811, 0.4029, 0.6184], ["Mg", 0.1095, 0.8087, 0.9203], ["O", 0.851, 0.1571, 0.9646], ["O", 0.12, 0.8945, 0.8409], ["O", 0.32, 0.2526, 0.9076], ["P", 0.2827, 0.1251, 0.8889], ["P", 0.5639, 0.8392, 0.7134], ["P", 0.4806, 0.3432, 0.8505], ["P", 0.6819, 0.8628, 0.7658], ["P", 0.8579, 0.532, 0.6283], ["O", 0.332, 0.1514, 0.6123], ["P", 0.058, 0.7246, 0.7205], ["O", 0.0543, 0.263, 0.7667], ["Mg", 0.2722, 0.5232, 0.8826], ["O", 0.6834, 0.5159, 0.9224], ["O", 0.7932, 0.9862, 0.9244], ["P", 0.0737, 0.2682, 0.7326], ["P", 0.9175, 0.0872, 0.944], ["O", 0.624, 0.6615, 0.8274], ["O", 0.1717, 0.2263, 0.8092], ["O", 0.9462, 0.2882, 0.7222], ["O", 0.6096, 0.7033, 0.7684], ["O", 0.2851, 0.002, 0.9071], ["P", 0.162, 0.3411, 0.7925], ["P", 0.3291, 0.8194, 0.6249], ["Mg", 0.7535, 0.2299, 0.7438], ["Mg", 0.7675, 0.7232, 0.6845], ["O", 0.769, 0.953, 0.7903], ["P", 0.0247, 0.8918, 0.8637], ["O", 0.9207, 0.7896, 0.7881], ["O", 0.0073, 0.9958, 0.6137], ["O", 0.4621, 0.9611, 0.6121], ["Mg", 0.8734, 0.0461, 0.8825], ["O", 0.6917, 0.0892, 0.6556], ["N", 0.899, 0.6928, 0.7128], ["Mg", 0.4226, 0.5164, 0.7463], ["O", 0.9287, 0.0961, 0.6543], ["O", 0.1735, 0.131, 0.6538], ["O", 0.1651, 0.667, 0.9221], ["Mg", 0.1662, 0.0419, 0.7362], ["O", 0.6541, 0.8249, 0.6881], ["O", 0.8103, 0.6429, 0.9661], ["Mg", 0.5906, 0.9011, 0.9417], ["N", 0.4063, 0.4494, 0.857], ["O", 0.5022, 0.9994, 0.9635], ["O", 0.7761, 0.4114, 0.7182], ["Mg", 0.3537, 0.0357, 0.947], ["P", 0.6728, 0.5078, 0.9533], ["P", 0.327, 0.1607, 0.6447], ["O", 0.3242, 0.6846, 0.6106], ["O", 0.2214, 0.3888, 0.725], ["P", 0.5526, 0.8067, 0.881], ["O", 0.6516, 0.8413, 0.616], ["P", 0.4363, 0.2069, 0.7498], ["O", 0.861, 0.3635, 0.8355], ["O", 0.9511, 0.8792, 0.6618], ["O", 0.1684, 0.8828, 0.7141], ["P", 0.8445, 0.1818, 0.6466], ["O", 0.5552, 0.1693, 0.7526], ["N", 0.9567, 0.574, 0.8004], ["O", 0.6708, 0.3682, 0.9651], ["O", 0.3644, 0.0638, 0.6597], ["O", 0.0986, 0.62, 0.7086], ["N", 0.0585, 0.3871, 0.8121], ["O", 0.0462, 0.5056, 0.963], ["O", 0.8688, 0.6685, 0.6126], ["P", 0.0087, 0.0158, 0.646], ["O", 0.1927, 0.8253, 0.6136], ["P", 0.9292, 0.6617, 0.7775], ["O", 0.6279, 0.4193, 0.8652], ["Mg", 0.3006, 0.1469, 0.8117], ["O", 0.6489, 0.5744, 0.6546], ["O", 0.8251, 0.3088, 0.781], ["P", 0.5143, 0.6151, 0.8506], ["O", 0.483, 0.7969, 0.9093], ["O", 0.0593, 0.7183, 0.7549], ["O", 0.1716, 0.8596, 0.9622], ["O", 0.0341, 0.1846, 0.9238], ["O", 0.3552, 0.8106, 0.6551], ["Mg", 0.8065, 0.8289, 0.8157], ["P", 0.5691, 0.4533, 0.6351], ["O", 0.8482, 0.1873, 0.6136], ["P", 0.1878, 0.5739, 0.943], ["O", 0.3659, 0.1526, 0.7197], ["Mg", 0.7458, 0.5971, 0.8852], ["O", 0.1063, 0.0402, 0.8825], ["O", 0.7857, 0.5603, 0.7596], ["O", 0.1659, 0.3382, 0.9696], ["O", 0.6675, 0.9548, 0.8721], ["O", 0.0883, 0.4633, 0.8662], ["O", 0.49, 0.4891, 0.6121], ["O", 0.6567, 0.8152, 0.9676], ["N", 0.3655, 0.1733, 0.86], ["O", 0.3186, 0.6632, 0.9643], ["Mg", 0.9471, 0.4357, 0.6936], ["O", 0.5334, 0.5029, 0.9656], ["P", 0.7637, 0.5455, 0.7257], ["P", 0.9173, 0.412, 0.8031], ["O", 0.3305, 0.1842, 0.9651], ["O", 0.9703, 0.7677, 0.8868], ["O", 0.5066, 0.9327, 0.701], ["N", 0.678, 0.9436, 0.7387]]}, "structure_after_r2scan": {"lattice_angstrom": [[9.228, 5.328, 0.0], [-9.228, 5.328, 0.0], [0.0, 0.0, 47.332]], "sites_fractional": [["Si", 0.9933, 0.4957, 0.5772], ["Si", 0.1672, 0.8307, 0.578], ["Si", 0.0002, 0.0017, 0.579], ["Si", 0.1648, 0.3316, 0.5815], ["Si", 0.3309, 0.6653, 0.5763], ["Si", 0.3284, 0.1634, 0.5777], ["Si", 0.4959, 0.4994, 0.5777], ["Si", 0.662, 0.8343, 0.5831], ["Si", 0.495, 0.9944, 0.5779], ["Si", 0.6642, 0.3414, 0.5803], ["Si", 0.8365, 0.6677, 0.5781], ["Si", 0.8359, 0.1687, 0.5799], ["C", 0.1614, 0.663, 0.5648], ["C", 0.3314, 0.9988, 0.565], ["C", 0.165, 0.1651, 0.5656], ["C", 0.3315, 0.4996, 0.5656], ["C", 0.4996, 0.8326, 0.5648], ["C", 0.4963, 0.3315, 0.566], ["C", 0.6671, 0.6679, 0.5676], ["C", 0.8316, 0.9995, 0.5673], ["C", 0.6644, 0.1686, 0.5689], ["C", 0.8294, 0.4994, 0.5644], ["C", 0.0016, 0.835, 0.5662], ["C", 0.9985, 0.3329, 0.5657], ["Si", 0.1653, 0.6657, 0.5252], ["Si", 0.3325, 0.9994, 0.5254], ["Si", 0.166, 0.1664, 0.526], ["Si", 0.3327, 0.4996, 0.5258], ["Si", 0.5008, 0.8332, 0.5256], ["Si", 0.4997, 0.3328, 0.5257], ["Si", 0.6668, 0.6677, 0.5266], ["Si", 0.8329, 0.9998, 0.5267], ["Si", 0.6664, 0.1675, 0.5267], ["Si", 0.8319, 0.4992, 0.5252], ["Si", 0.0007, 0.8339, 0.5258], ["Si", 0.0002, 0.333, 0.5261], ["C", 0.1667, 0.5, 0.5126], ["C", 0.3333, 0.8333, 0.5126], ["C", 0.1667, 1.0, 0.5126], ["C", 0.3333, 0.3333, 0.5126], ["C", 0.5, 0.6667, 0.5126], ["C", 0.5, 0.1667, 0.5126], ["C", 0.6667, 0.5, 0.5126], ["C", 0.8333, 0.8333, 0.5126], ["C", 0.6667, 1.0, 0.5126], ["C", 0.8333, 0.3333, 0.5126], ["C", 0.0, 0.6667, 0.5126], ["C", 0.0, 0.1667, 0.5126], ["Si", 0.1667, 0.5, 0.4726], ["Si", 0.3333, 0.8333, 0.4726], ["Si", 0.1667, 1.0, 0.4726], ["Si", 0.3333, 0.3333, 0.4726], ["Si", 0.5, 0.6667, 0.4726], ["Si", 0.5, 0.1667, 0.4726], ["Si", 0.6667, 0.5, 0.4726], ["Si", 0.8333, 0.8333, 0.4726], ["Si", 0.6667, 1.0, 0.4726], ["Si", 0.8333, 0.3333, 0.4726], ["Si", 0.0, 0.6667, 0.4726], ["Si", 0.0, 0.1667, 0.4726], ["C", 0.1667, 0.6667, 0.4593], ["C", 0.3333, 0.0, 0.4593], ["C", 0.1667, 0.1667, 0.4593], ["C", 0.3333, 0.5, 0.4593], ["C", 0.5, 0.8333, 0.4593], ["C", 0.5, 0.3333, 0.4593], ["C", 0.6667, 0.6667, 0.4593], ["C", 0.8333, 0.0, 0.4593], ["C", 0.6667, 0.1667, 0.4593], ["C", 0.8333, 0.5, 0.4593], ["C", 0.0, 0.8333, 0.4593], ["C", 0.0, 0.3333, 0.4593], ["Si", 0.1667, 0.6667, 0.4194], ["Si", 0.3333, 0.0, 0.4194], ["Si", 0.1667, 0.1667, 0.4194], ["Si", 0.3333, 0.5, 0.4194], ["Si", 0.5, 0.8333, 0.4194], ["Si", 0.5, 0.3333, 0.4194], ["Si", 0.6667, 0.6667, 0.4194], ["Si", 0.8333, 0.0, 0.4194], ["Si", 0.6667, 0.1667, 0.4194], ["Si", 0.8333, 0.5, 0.4194], ["Si", 0.0, 0.8333, 0.4194], ["Si", 0.0, 0.3333, 0.4194], ["C", 1.0, 0.5, 0.4062], ["C", 0.1667, 0.8333, 0.4062], ["C", 0.0, 0.0, 0.4062], ["C", 0.1667, 0.3333, 0.4062], ["C", 0.3333, 0.6667, 0.4062], ["C", 0.3333, 0.1667, 0.4062], ["C", 0.5, 0.5, 0.4062], ["C", 0.6667, 0.8333, 0.4062], ["C", 0.5, 1.0, 0.4062], ["C", 0.6667, 0.3333, 0.4062], ["C", 0.8333, 0.6667, 0.4062], ["C", 0.8333, 0.1667, 0.4062], ["Si", 1.0, 0.5, 0.3662], ["Si", 0.1667, 0.8333, 0.3662], ["Si", 0.0, 0.0, 0.3662], ["Si", 0.1667, 0.3333, 0.3662], ["Si", 0.3333, 0.6667, 0.3662], ["Si", 0.3333, 0.1667, 0.3662], ["Si", 0.5, 0.5, 0.3662], ["Si", 0.6667, 0.8333, 0.3662], ["Si", 0.5, 1.0, 0.3662], ["Si", 0.6667, 0.3333, 0.3662], ["Si", 0.8333, 0.6667, 0.3662], ["Si", 0.8333, 0.1667, 0.3662], ["C", 0.1667, 0.6667, 0.3529], ["C", 0.3333, 0.0, 0.3529], ["C", 0.1667, 0.1667, 0.3529], ["C", 0.3333, 0.5, 0.3529], ["C", 0.5, 0.8333, 0.3529], ["C", 0.5, 0.3333, 0.3529], ["C", 0.6667, 0.6667, 0.3529], ["C", 0.8333, 0.0, 0.3529], ["C", 0.6667, 0.1667, 0.3529], ["C", 0.8333, 0.5, 0.3529], ["C", 0.0, 0.8333, 0.3529], ["C", 0.0, 0.3333, 0.3529], ["H", 0.1667, 0.6667, 0.3303], ["H", 0.3333, 0.0, 0.3303], ["H", 0.1667, 0.1667, 0.3303], ["H", 0.3333, 0.5, 0.3303], ["H", 0.5, 0.8333, 0.3303], ["H", 0.5, 0.3333, 0.3303], ["H", 0.6667, 0.6667, 0.3303], ["H", 0.8333, 0.0, 0.3303], ["H", 0.6667, 0.1667, 0.3303], ["H", 0.8333, 0.5, 0.3303], ["H", 0.0, 0.8333, 0.3303], ["H", 0.0, 0.3333, 0.3303], ["Si", 0.0115, 0.4999, 0.9987], ["Si", 0.1684, 0.8387, 0.9971], ["Si", 0.9962, 0.0018, 1.0], ["Si", 0.1689, 0.3325, 0.0023], ["Si", 0.3334, 0.6667, 1.0], ["Si", 0.3323, 0.1701, 0.9994], ["Si", 0.5048, 0.5013, 0.0015], ["Si", 0.6648, 0.829, 0.0007], ["Si", 0.5013, 0.9988, 0.9984], ["Si", 0.6687, 0.3361, 0.0008], ["Si", 0.8333, 0.6655, 0.0014], ["Si", 0.8388, 0.1653, 0.0001], ["C", 0.1684, 0.6704, 0.0123], ["C", 0.3355, 0.0022, 0.012], ["C", 0.1651, 0.1633, 0.0141], ["C", 0.3385, 0.5032, 0.0135], ["C", 0.4987, 0.8331, 0.0131], ["C", 0.5014, 0.3335, 0.0139], ["C", 0.6691, 0.6655, 0.0147], ["C", 0.8318, 0.9988, 0.0141], ["C", 0.6699, 0.1679, 0.0112], ["C", 0.8406, 0.5003, 0.0124], ["C", 0.0001, 0.8347, 0.0115], ["C", 0.0004, 0.3331, 0.0139], ["Si", 0.1669, 0.6678, 0.0526], ["Si", 0.3335, 0.9999, 0.0523], ["Si", 0.166, 0.1652, 0.0534], ["Si", 0.335, 0.5012, 0.0533], ["Si", 0.499, 0.8331, 0.0529], ["Si", 0.4998, 0.3329, 0.0534], ["Si", 0.6669, 0.6665, 0.0538], ["Si", 0.8333, 0.0, 0.0534], ["Si", 0.6671, 0.1667, 0.0525], ["Si", 0.8353, 0.4998, 0.0529], ["Si", 0.0003, 0.8339, 0.0526], ["Si", 0.9993, 0.3332, 0.0533], ["C", 0.1667, 0.5, 0.0664], ["C", 0.3333, 0.8333, 0.0664], ["C", 0.1667, 1.0, 0.0664], ["C", 0.3333, 0.3333, 0.0664], ["C", 0.5, 0.6667, 0.0664], ["C", 0.5, 0.1667, 0.0664], ["C", 0.6667, 0.5, 0.0664], ["C", 0.8333, 0.8333, 0.0664], ["C", 0.6667, 1.0, 0.0664], ["C", 0.8333, 0.3333, 0.0664], ["C", 0.0, 0.6667, 0.0664], ["C", 0.0, 0.1667, 0.0664], ["Si", 0.1667, 0.5, 0.1064], ["Si", 0.3333, 0.8333, 0.1064], ["Si", 0.1667, 1.0, 0.1064], ["Si", 0.3333, 0.3333, 0.1064], ["Si", 0.5, 0.6667, 0.1064], ["Si", 0.5, 0.1667, 0.1064], ["Si", 0.6667, 0.5, 0.1064], ["Si", 0.8333, 0.8333, 0.1064], ["Si", 0.6667, 1.0, 0.1064], ["Si", 0.8333, 0.3333, 0.1064], ["Si", 0.0, 0.6667, 0.1064], ["Si", 0.0, 0.1667, 0.1064], ["C", 0.1667, 0.6667, 0.1197], ["C", 0.3333, 0.0, 0.1197], ["C", 0.1667, 0.1667, 0.1197], ["C", 0.3333, 0.5, 0.1197], ["C", 0.5, 0.8333, 0.1197], ["C", 0.5, 0.3333, 0.1197], ["C", 0.6667, 0.6667, 0.1197], ["C", 0.8333, 0.0, 0.1197], ["C", 0.6667, 0.1667, 0.1197], ["C", 0.8333, 0.5, 0.1197], ["C", 0.0, 0.8333, 0.1197], ["C", 0.0, 0.3333, 0.1197], ["Si", 0.1667, 0.6667, 0.1596], ["Si", 0.3333, 0.0, 0.1596], ["Si", 0.1667, 0.1667, 0.1596], ["Si", 0.3333, 0.5, 0.1596], ["Si", 0.5, 0.8333, 0.1596], ["Si", 0.5, 0.3333, 0.1596], ["Si", 0.6667, 0.6667, 0.1596], ["Si", 0.8333, 0.0, 0.1596], ["Si", 0.6667, 0.1667, 0.1596], ["Si", 0.8333, 0.5, 0.1596], ["Si", 0.0, 0.8333, 0.1596], ["Si", 0.0, 0.3333, 0.1596], ["C", 1.0, 0.5, 0.1728], ["C", 0.1667, 0.8333, 0.1728], ["C", 0.0, 0.0, 0.1728], ["C", 0.1667, 0.3333, 0.1728], ["C", 0.3333, 0.6667, 0.1728], ["C", 0.3333, 0.1667, 0.1728], ["C", 0.5, 0.5, 0.1728], ["C", 0.6667, 0.8333, 0.1728], ["C", 0.5, 1.0, 0.1728], ["C", 0.6667, 0.3333, 0.1728], ["C", 0.8333, 0.6667, 0.1728], ["C", 0.8333, 0.1667, 0.1728], ["Si", 1.0, 0.5, 0.2128], ["Si", 0.1667, 0.8333, 0.2128], ["Si", 0.0, 0.0, 0.2128], ["Si", 0.1667, 0.3333, 0.2128], ["Si", 0.3333, 0.6667, 0.2128], ["Si", 0.3333, 0.1667, 0.2128], ["Si", 0.5, 0.5, 0.2128], ["Si", 0.6667, 0.8333, 0.2128], ["Si", 0.5, 1.0, 0.2128], ["Si", 0.6667, 0.3333, 0.2128], ["Si", 0.8333, 0.6667, 0.2128], ["Si", 0.8333, 0.1667, 0.2128], ["C", 0.1667, 0.6667, 0.2261], ["C", 0.3333, 0.0, 0.2261], ["C", 0.1667, 0.1667, 0.2261], ["C", 0.3333, 0.5, 0.2261], ["C", 0.5, 0.8333, 0.2261], ["C", 0.5, 0.3333, 0.2261], ["C", 0.6667, 0.6667, 0.2261], ["C", 0.8333, 0.0, 0.2261], ["C", 0.6667, 0.1667, 0.2261], ["C", 0.8333, 0.5, 0.2261], ["C", 0.0, 0.8333, 0.2261], ["C", 0.0, 0.3333, 0.2261], ["H", 0.1667, 0.6667, 0.2487], ["H", 0.3333, 0.0, 0.2487], ["H", 0.1667, 0.1667, 0.2487], ["H", 0.3333, 0.5, 0.2487], ["H", 0.5, 0.8333, 0.2487], ["H", 0.5, 0.3333, 0.2487], ["H", 0.6667, 0.6667, 0.2487], ["H", 0.8333, 0.0, 0.2487], ["H", 0.6667, 0.1667, 0.2487], ["H", 0.8333, 0.5, 0.2487], ["H", 0.0, 0.8333, 0.2487], ["H", 0.0, 0.3333, 0.2487], ["O", 0.0346, 0.0904, 0.7264], ["O", 0.6186, 0.683, 0.8812], ["O", 0.4466, 0.6688, 0.7221], ["Mg", 0.2424, 0.2904, 0.9391], ["O", 0.44, 0.3179, 0.6525], ["P", 0.9903, 0.3241, 0.8459], ["O", 0.886, 0.8775, 0.8545], ["O", 0.96, 0.4887, 0.6119], ["O", 0.8843, 0.543, 0.6586], ["O", 0.2876, 0.4514, 0.7822], ["Mg", 0.5807, 0.8764, 0.6566], ["N", 0.4207, 0.6841, 0.8588], ["O", 0.9751, 0.0046, 0.9646], ["O", 0.4742, 0.3468, 0.7541], ["O", 0.6398, 0.5378, 0.7144], ["Mg", 0.3716, 0.9822, 0.6987], ["O", 0.9352, 0.3188, 0.6599], ["O", 0.1645, 0.3212, 0.614], ["O", 0.23, 0.4769, 0.9251], ["O", 0.9444, 0.1735, 0.8547], ["O", 0.3004, 0.0905, 0.7694], ["O", 0.4922, 0.3108, 0.8195], ["N", 0.6784, 0.3993, 0.6181], ["Mg", 0.1063, 0.8019, 0.9212], ["O", 0.8507, 0.1532, 0.9646], ["O", 0.1161, 0.8676, 0.8429], ["O", 0.3123, 0.2417, 0.9071], ["P", 0.2782, 0.1135, 0.8888], ["P", 0.5603, 0.8171, 0.7131], ["P", 0.4804, 0.329, 0.8509], ["P", 0.6694, 0.8356, 0.7662], ["P", 0.8553, 0.5264, 0.6284], ["O", 0.3314, 0.1479, 0.6128], ["P", 0.0613, 0.7067, 0.7215], ["O", 0.0461, 0.2381, 0.7677], ["Mg", 0.2662, 0.5004, 0.8824], ["O", 0.6795, 0.5092, 0.9226], ["O", 0.7929, 0.9821, 0.9244], ["P", 0.0651, 0.2423, 0.7337], ["P", 0.9169, 0.0829, 0.9441], ["O", 0.6191, 0.6473, 0.8282], ["O", 0.1703, 0.2107, 0.8101], ["O", 0.9388, 0.2641, 0.7233], ["O", 0.5954, 0.6761, 0.7686], ["O", 0.2821, 0.9933, 0.9078], ["P", 0.1559, 0.3215, 0.793], ["P", 0.3278, 0.8176, 0.625], ["Mg", 0.7504, 0.2181, 0.7446], ["Mg", 0.771, 0.7092, 0.685], ["O", 0.7555, 0.9244, 0.7907], ["P", 0.0213, 0.8737, 0.8647], ["O", 0.9176, 0.771, 0.7878], ["O", 0.0067, 0.9899, 0.614], ["O", 0.4604, 0.9593, 0.6124], ["Mg", 0.8608, 0.0219, 0.8815], ["O", 0.6916, 0.0872, 0.6564], ["N", 0.9033, 0.678, 0.7136], ["Mg", 0.414, 0.4956, 0.7465], ["O", 0.9209, 0.0811, 0.6544], ["O", 0.1712, 0.1282, 0.6538], ["O", 0.1632, 0.6621, 0.9228], ["Mg", 0.1625, 0.0215, 0.7363], ["O", 0.6573, 0.8104, 0.6884], ["O", 0.8091, 0.6393, 0.9661], ["Mg", 0.5887, 0.8966, 0.9413], ["N", 0.4033, 0.4328, 0.8573], ["O", 0.5018, 0.9965, 0.9637], ["O", 0.7787, 0.3946, 0.7184], ["Mg", 0.3535, 0.0318, 0.947], ["P", 0.6718, 0.5041, 0.9535], ["P", 0.3251, 0.1558, 0.6453], ["O", 0.3233, 0.6828, 0.6109], ["O", 0.2124, 0.362, 0.7257], ["P", 0.5436, 0.7895, 0.8814], ["O", 0.6491, 0.8395, 0.6164], ["P", 0.4327, 0.1922, 0.7491], ["O", 0.8552, 0.3427, 0.8361], ["O", 0.9557, 0.8715, 0.6621], ["O", 0.1734, 0.8643, 0.7153], ["P", 0.8447, 0.1749, 0.647], ["O", 0.5496, 0.1513, 0.7512], ["N", 0.9491, 0.5546, 0.8015], ["O", 0.6703, 0.3655, 0.9654], ["O", 0.3602, 0.0576, 0.6603], ["O", 0.1005, 0.6009, 0.7098], ["N", 0.0526, 0.3674, 0.8127], ["O", 0.0466, 0.5008, 0.9635], ["O", 0.8695, 0.6645, 0.6127], ["P", 0.0072, 0.0072, 0.6463], ["O", 0.1915, 0.8233, 0.6136], ["P", 0.9265, 0.6422, 0.7778], ["O", 0.6253, 0.4051, 0.8664], ["Mg", 0.3061, 0.1386, 0.811], ["O", 0.6479, 0.5697, 0.6543], ["O", 0.8176, 0.2889, 0.7821], ["P", 0.5075, 0.5987, 0.8509], ["O", 0.4784, 0.7845, 0.9099], ["O", 0.0592, 0.6977, 0.7559], ["O", 0.1714, 0.857, 0.9628], ["O", 0.0365, 0.1803, 0.9247], ["O", 0.3503, 0.8078, 0.6553], ["Mg", 0.8032, 0.8075, 0.8158], ["P", 0.567, 0.4478, 0.6352], ["O", 0.847, 0.1809, 0.6141], ["P", 0.1876, 0.5688, 0.9431], ["O", 0.3602, 0.1384, 0.7192], ["Mg", 0.7425, 0.5875, 0.8853], ["O", 0.1025, 0.026, 0.8823], ["O", 0.7847, 0.5408, 0.7595], ["O", 0.1682, 0.3355, 0.9697], ["O", 0.657, 0.9375, 0.8721], ["O", 0.0795, 0.4368, 0.8674], ["O", 0.4847, 0.4816, 0.6125], ["O", 0.6549, 0.8134, 0.9678], ["N", 0.3639, 0.1594, 0.8602], ["O", 0.3179, 0.6589, 0.9646], ["Mg", 0.9514, 0.4158, 0.6955], ["O", 0.5333, 0.5002, 0.9659], ["P", 0.7663, 0.5292, 0.7256], ["P", 0.9109, 0.3929, 0.8039], ["O", 0.3308, 0.1805, 0.9654], ["O", 0.9635, 0.7554, 0.889], ["O", 0.5045, 0.9109, 0.6997], ["N", 0.6671, 0.9186, 0.7393]]}, "definitions": "The barrier for holes is the channel's valence edge less the insulator's, and that for electrons is the insulator's conduction edge less the channel's. By our own rule, the glass's valence edge passes over one filled level for every 20 anions, which in oxides usually puts it 0.2 to 0.7 eV under the highest, and with nitrogen can put it further. Its conduction edge passes over up to as many empty levels that are spread over fewer than ten atoms.", "run_times": ["r²SCAN and HSE06 on the channel's crystal (8 atoms): 8 s on 16 vCPUs (Intel Xeon).", "melt, quench and vibrations of the glass with PET-MAD, 6 runs (118 atoms): 2,331 to 2,691 s each on 4 vCPUs (AMD EPYC).", "r²SCAN relaxation of the glass in the DFT code, 5 runs (118 atoms): 237 to 1,331 s each on 16 vCPUs (Intel Xeon).", "levels of the glass in the DFT code, once with HSE06 and twice with dielectric-dependent PBE0, 5 runs (118 atoms): 442 to 679 s each on 16 vCPUs (Intel Xeon).", "r²SCAN relaxation of the glass in the DFT code, with no result: 1,671 s on 16 vCPUs (Intel Xeon).", "melt and quench of the insulator on the channel with PET-MAD, 10 runs (292 atoms): 684 to 2,014 s each on 16 vCPUs (AMD EPYC, Intel Xeon).", "r²SCAN relaxation of the stack in the DFT code, 10 runs (388 atoms): 291 to 726 s each on 16 vCPUs (AMD EPYC, Intel Xeon)."]}